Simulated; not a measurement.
{"formula": "NdFeGe2", "space_group": "P-1", "property": "altermagnetism and spin splitting", "method": {"name": "r²SCAN", "program": "our DFT code", "known_error": "Its classing of a given order agreed with a second analysis for all 137 antiferromagnets in our tests, so it is as sure as the calculated order and structure."}, "notes": ["These values belong to the calculated collinear order, which may well not be the real one, and another order would have others.", "The class leaves out the moments of the 4f electrons that are held in the core, and so holds only while those have no order of their own.", "The remaining notes are on the crystal's structure and ground state.", "Nd is calculated as trivalent, with its 4f electrons held in the core, so their moment and levels are left out. Its PAW file is pslibrary's, regenerated with an added f projector that was set by agreement with VASP.", "r²SCAN puts the magnetic metals Cr, Fe and Co too low in energy beside many of their compounds, so one that has been made can seem unstable, most of all where that element is among its competing phases.", "r²SCAN can give a metal moments that are too large, or that the real one lacks, and can choose the wrong order."], "caution": "The crystal's structure or ground state is in some doubt; see the notes after the results.", "structure": {"cell": {"a": 4.273, "b": 4.418, "c": 8.465, "alpha": 104.19, "beta": 90.04, "gamma": 90.24}, "sites": [["Nd", "2i", 0.2471, 0.1197, 0.2103], ["Fe", "2i", 0.2321, 0.3699, 0.622], ["Ge", "2i", 0.248, 0.445, 0.9075], ["Ge", "2i", 0.2633, 0.7961, 0.5]], "relaxed_in": "r²SCAN", "starting_structure": "a calculated one from the Materials Project"}, "values": {"is_altermagnet_without_4f_moments": false, "largest_spin_moment_within_a_sphere_without_4f_moments_μB": 2.19}, "ground_state": {"method": "r²SCAN", "program": "our DFT code", "energy_above_hull_meV_per_atom": 52, "magnetic_order_without_4f_moments": "antiferromagnetic"}, "notes_on_the_results": {"notes": ["In the calculated order, spins are parallel out to 3.27 Å, and opposed in all of the Fe–Fe pairs at 3.46 Å and in all at 3.94 Å. The real crystal's pattern can be another.", "It isn't an altermagnet, since a translation takes one spin's atoms to the other's, which makes the two spins' bands the same at every k-point. None of the orders that were searched is one.", "The remaining notes are on the crystal's structure and ground state.", "The crystal's relaxation began in space group Cmcm with 8 atoms in the primitive cell, and didn't keep that symmetry.", "Against the structure on which the magnetic orders were first compared, the lowest one's relaxation strains the crystal by up to 2.0% and shifts atoms by up to 0.27 Å."]}}